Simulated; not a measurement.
{"formula": "NbNi12Al3", "space_group": "P4/mmm", "property": "magnetocrystalline anisotropy and orbital moments", "method": {"name": "r²SCAN with spin–orbit coupling, in the projected form, by second variation, summed by tetrahedra, without the spins' canting", "program": "dft", "known_error": "On 20 ferromagnetic metals in our tests, given their measured structures and orders, it had the measured easy direction for 16 and the anisotropy constant within a factor of two for 10, but another order can reverse its sign. r²SCAN has no unique form for spins that can tilt. On 60 random magnets with small cells, in the DFT code but with smearing, older PAW data and coarser k-meshes, the spin–orbit part in its multicollinear form, which we trust less, differed from the projected form's by a median of 21%, and had the other sign for 6."}, "notes": ["These values belong to the calculated collinear order, which may well not be the real one, and another order would have others.", "The anisotropy is for 0 K, and includes the dipolar energy. We haven't tested the orbital moments against measurements.", "An element's sites are numbered as they come in the structure."], "caution": "The crystal's structure or ground state is in some doubt; see the notes after the results.", "values": {"anisotropy_constant_MJ_per_m3": 0.13, "anisotropy_energy_meV_per_magnetic_atom": 0.029, "easy_axis": "c", "direction_is_clear_of_the_k_point_error": true, "spin_magnetisation_T": 0.11, "orbital_moments_μB": {"spins along c": {"Ni2": 0.022, "Ni3": 0.009, "Ni4": 0.002, "Ni5": 0.019}, "spins along a": {"Ni2": 0.027, "Ni3": 0.012, "Ni4": 0.001, "Ni5": 0.017}}}, "structure": {"cell": {"a": 3.567, "c": 14.105}, "sites": [["Nb", "1a", 0, 0, 0], ["Ni", "1c", 0.5, 0.5, 0], ["Ni", "1d", 0.5, 0.5, 0.5], ["Ni", "2h", 0.5, 0.5, 0.2533], ["Ni", "4i", 0, 0.5, 0.1294], ["Ni", "4i", 0, 0.5, 0.3771], ["Al", "1b", 0, 0, 0.5], ["Al", "2g", 0, 0, 0.2557]], "relaxed_in": "r²SCAN", "starting_structure": "a calculated one, made by putting other elements into a structure from the Materials Project or the Crystallography Open Database and relaxing it with the learned potential PET-OMat"}, "ground_state": {"method": "r²SCAN", "program": "dft", "energy_above_hull_meV_per_atom": 1, "magnetic_order": "ferromagnetic", "kind_of_order_is_decided_in_this_method": false}, "notes_on_the_results": {"notes": ["Spin–orbit coupling is added to the collinear state by second variation. In r²SCAN the spin moments within atomic spheres are Ni2 0.42, Ni3 0.17, Ni4 0.04, Ni5 0.32, Al1 −0.03 μB.", "The easy axis is c. Spins at right angles to it, along a, cost 0.0293 meV per magnetic atom more, so K = 0.131 MJ/m³, to within about 0.025 from the k-points and how they are summed.", "In meV per magnetic atom, the energy along a less that along c is made of +0.0189 from spin–orbit coupling in second variation with smearing, +0.0111 from removing the smearing and −0.0008 from the dipolar fields between the atoms (without a sample's shape). Half the change in each element's spin–orbit energy is Nb +0.0014, Ni +0.0175, Al +0.0000. That splits what two elements cause together equally between them, and would add up to the first part if second order were exact. The shares leave out what removing the smearing adds, so they are at best a rough guide to which element causes the anisotropy.", "Orbital moments are means over a site's atoms, projected on orthogonalised (Löwdin) atomic orbitals, in second variation, and positive where parallel to the atom's spin.", "The anisotropy field 2|K|/M would be 2.96 T and the hardness 3.65, but no field, magnetic hardness or energy product is given as a value where μ₀M is under 0.2 T.", "The dipolar part is summed over the spin density of the run without spin–orbit coupling. It leaves out each atom's field on itself, taking an atom to be all the points that lie nearest to it.", "In its projected form, r²SCAN sees the spin density only along the direction that is being tested, so a tilt of the spins away from that direction has no exchange field. Symmetry lets the spins cant when they lie along some of these directions. The projected form leaves out the energy of that canting, which can exceed the whole anisotropy, and reverse its sign.", "The finest k-mesh has 2,904 points. The directions' energies are summed on it by tetrahedra, which have no smearing but converge more slowly with the k-mesh. The density, the spin and orbital moments and the elements' shares have a Gaussian smearing of 0.1 eV. The PAW data and the cutoff, of 528 eV, are the defaults of the DFT code.", "The remaining notes are on the crystal's structure and ground state.", "The magnetic order is undecided, since the lowest states are too close to rank with confidence. DFT often gives a metal weak moments that the real one lacks, so this one's may not be real."]}, "run_times": {"this_property": ["r²SCAN single point (16 atoms, 363 k-points, spin-polarised): 32 s on 8 vCPUs (Intel Xeon).", "NumPy and SciPy, dipolar sum over the spin density: 8 s on 8 vCPUs (Intel Xeon).", "r²SCAN single point with force-theorem magnetic anisotropy, continued from the converged state (16 atoms, 363 k-points, 2,904-point k-mesh for the non-self-consistent bands, spin-polarised): 5.4 min on 8 vCPUs (Intel Xeon).", "Together these used 49 vCPU-minutes."]}}